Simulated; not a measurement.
{"formula": "Hf2Fe5SiB2", "space_group": "P4/mbm", "property": "relaxed structure and formation energy", "method": {"name": "r²SCAN", "program": "dft", "known_error": "On magnetic metals in our tests, it missed measured formation enthalpies by 0.08 eV per atom and volumes by 2% on average. Its competing phases and elements may have used any of our builds. Put on one zero, their energies agreed within 0.13 meV per atom in nine of ten, but about one magnetic run in fifty ended in another state."}, "notes": ["A learned potential took the relaxation's first steps, and DFT finished it. No distortion of lower symmetry was looked for, except any that an order of spins or orbitals brings, so the crystal may be unstable against one.", "The values with spin–orbit coupling rest on a further run, with no atom moved and the spins started along c. All the others leave it out.", "The hull is built from a list of measured and predicted phases of these elements, in the same method. Most of those were relaxed by a learned potential and then loosely by DFT, which in a few left the potential's cell as it was.", "In our tests the cohesive energies of 22 transition metals missed by 0.4 eV per atom on average, and a compound carries its elements' errors in proportion.", "The states at the Fermi level are averaged over about 0.1 eV.", "A label such as Fe1 counts that element's sites, in the structure's order.", "Our list of phases has no other structure of this formula, so none was compared.", "r²SCAN puts the magnetic metals Cr, Fe and Co too low in energy beside many of their compounds, so one that has been made can seem unstable, most of all where that element is among its competing phases. In our tests, the formation energies of CoSb, Co₂P, Zr₂Co, HfCo₂, FeGe, FeSi and Cr₃Si lay about 0.1 to 0.2 eV per atom above measured ones, but those of Pt's alloys with Cr or Fe (CrPt₃, FePt, FePt₃ and Fe₃Pt) lay about as far below.", "r²SCAN can give a metal moments that are too large, or that the real one lacks, and can choose the wrong order."], "caution": "Some of these results are doubtful; see the notes after them.", "values": {"formation_energy_eV_per_atom": -0.346, "energy_above_hull_meV_per_atom": 181, "cohesive_energy_eV_per_atom": 5.66, "band_gap_eV": 0.0, "states_at_fermi_level_per_eV_per_atom": 0.42, "unenhanced_sommerfeld_coefficient_mJ_per_K2_per_mol_of_atoms": 0.99, "density_g_per_cm3": 10.12, "volume_Å3_per_atom": 11.26, "magnetic_order": "ferrimagnetic", "kind_of_order_is_decided_in_this_method": false, "net_moment_μB_per_formula_unit": 2.48, "formation_energy_with_spin_orbit_eV_per_atom": -0.35, "band_gap_with_spin_orbit_eV": 0.0, "states_at_fermi_level_with_spin_orbit_per_eV_per_atom": 0.43, "dimensions_of_bonding": 3, "is_polar": false, "nearest_neighbours_Å": {"Fe–B": 2.11, "Fe–Si": 2.47, "Hf–B": 2.47}, "neighbours": {"Hf": "3 B (1 at 2.47 and 2 at 2.61 Å), 10 Fe (2 at 2.64, 4 at 2.71 and 4 at 2.74 Å) and 2 Hf at 3.03 Å", "Fe1": "4 B at 2.11 Å, 4 Fe at 2.51 Å and 4 Hf at 2.64 Å", "Fe2": "2 B at 2.12 Å (91° apart), 2 Si at 2.47 Å, 4 Fe (1 at 2.51, 1 at 2.66 and 2 at 2.76 Å) and 4 Hf (2 at 2.71 and 2 at 2.74 Å)", "Si": "8 Fe at 2.47 Å [cube]", "B": "6 Fe (2 at 2.11 and 4 at 2.12 Å) and 3 Hf (1 at 2.47 and 2 at 2.61 Å)"}, "shortest_distances_of_other_pairs_Å": {"Si–Si": 3.03, "Hf–Si": 3.18}, "lowest_mixture_of_other_formulas": [{"formula": "Fe", "share_of_atoms": 0.4}, {"formula": "HfB2", "space_group": "P6/mmm", "share_of_atoms": 0.3, "formation_energy_eV_per_atom": -1.07, "structure_is_from": "the Materials Project"}, {"formula": "HfFeSi", "space_group": "Pnma", "share_of_atoms": 0.3, "formation_energy_eV_per_atom": -0.685, "structure_is_from": "our own calculations"}], "energy_above_that_mixture_meV_per_atom": 181}, "structure": {"cell": {"a": 8.622, "c": 3.028}, "sites": [["Hf", "4g", 0.1771, 0.6771, 0], ["Fe", "2c", 0, 0.5, 0.5], ["Fe", "8j", 0.0653, 0.2165, 0.5], ["Si", "2a", 0, 0, 0], ["B", "4g", 0.38, 0.88, 0]], "relaxed_in": "r²SCAN", "before_relaxation": {"source": "a calculated one from the Alexandria database", "space_group": "P4/mbm", "cell": {"a": 8.72, "c": 2.934}, "sites": [["Hf", "4g", 0.1762, 0.6762, 0], ["Fe", "2c", 0, 0.5, 0.5], ["Fe", "8j", 0.0666, 0.2151, 0.5], ["Si", "2a", 0, 0, 0], ["B", "4g", 0.3787, 0.8787, 0]]}}, "notes_on_the_results": {"notes": ["The formation energy is relative to hcp Hf, ferromagnetic bcc Fe, diamond Si and α-rhombohedral B.", "The magnetic order is undecided, since the lowest states are too close to rank with confidence.", "In its magnetic order, a distortion strains the crystal by up to 0.9% and shifts atoms by up to 0.04 Å, which is averaged out in the structure that is given."]}, "run_times": {"relaxation_and_ground_state": ["The learned potential PET-OMat, first guess at the structure, which DFT may not use (20 atoms): 12 s on 4 vCPUs (AMD EPYC).", "r²SCAN single point, 7 runs (20 atoms): from 28 s (144 k-points, light settings) to 75 s (144 k-points, spin-polarised, light settings) on 4 vCPUs (Intel Xeon), summing to 5.9 min.", "r²SCAN single point, 82 runs (spin-polarised): from 12 s to 2.5 min (both of those: 20 atoms, 144 k-points, light settings) on 16 vCPUs, summing to 64 min.", "r²SCAN relaxation, 11 runs (spin-polarised): from 25 s (20 atoms, 162 k-points, 5 steps) to 2.7 min (40 atoms, 90 k-points, 7 steps) on 16 vCPUs, summing to 14 min.", "r²SCAN single point, 10 runs (20 atoms, spin-polarised): from 83 s (40 k-points) to 8.9 min (144 k-points, light settings) on 16 vCPUs, summing to 53 min.", "r²SCAN single point, 2 runs (20 atoms, spin-polarised, light settings): 2.9 min (126 k-points) and 3.8 min (144 k-points) on 4 vCPUs (Intel Xeon).", "r²SCAN single point, with its SCF unconverged (20 atoms, 40 k-points, spin-polarised): 4.9 min on 4 vCPUs (Intel Xeon).", "r²SCAN single point with band energies (20 atoms, 384 k-points, bands at 195 k-points, spin-polarised): 68 s on 16 vCPUs (AMD EPYC).", "r²SCAN single point with density of states (20 atoms, 108 k-points, 864-point k-mesh for the density of states, spin-polarised): 27 s on 16 vCPUs (AMD EPYC).", "r²SCAN+SOC single point with density of states (20 atoms, 108 k-points, 864-point k-mesh for the density of states): 1.9 min on 16 vCPUs (AMD EPYC).", "Together these used 37 vCPU-hours."]}}